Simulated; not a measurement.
{"formula": "MgPdPtCu", "space_group": "F-43m", "property": "plasma frequency and Fermi velocity", "method": {"name": "r²SCAN", "program": "The DFT code and BoltzTraP2 26.3.1", "known_error": "In our tests on 28 metals, its plasma frequencies missed the measured ones by 13% in the median and were mostly too high, most of all in the magnets Fe and FeSn, at 1.7 and 2.6 times the measured."}, "notes": ["BoltzTraP2 interpolated the bands from 120 irreducible k-points. The sums over the Fermi surface are at 300 K, without spin–orbit coupling. The plasma frequency is Drude's, unscreened. All electrons are taken to have one mean free path λ, which isn't calculated. Correlations that make electrons heavier are left out."], "structure": {"cell": {"a": 6.108}, "sites": [["Mg", "4a", 0, 0, 0], ["Pd", "4c", 0.25, 0.25, 0.25], ["Pt", "4d", 0.75, 0.75, 0.75], ["Cu", "4b", 0.5, 0.5, 0.5]], "relaxed_in": "r²SCAN", "starting_structure": "a calculated one from the Alexandria database"}, "values": {"plasma_frequency_eV": 5.83, "rms_fermi_velocity_1e5_m_per_s": 9.92, "resistivity_times_mean_free_path_1e-16_ohm_m2": 14.5}, "ground_state": {"method": "r²SCAN", "program": "dft", "energy_above_hull_meV_per_atom": 17, "magnetic_order": "none"}, "notes_on_the_results": {"notes": ["On their own k-mesh, these sums have 0.19 states per eV and atom at the Fermi level."]}, "run_times": {"this_property": ["r²SCAN single point with band energies, 3 runs (4 atoms, 9×9×9 k-mesh): from 7 s (bands at 56 k-points) to 19 s (bands at 320 k-points) on 4 vCPUs (Intel Xeon), summing to 35 s.", "BoltzTraP2, band interpolation and Boltzmann transport, 2 runs (4 atoms, 3 bands): 5 s (120 irreducible k-points) and 6 s (56 irreducible k-points) on 4 vCPUs (AMD EPYC).", "Together these used 3.1 vCPU-minutes."]}}